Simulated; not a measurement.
{"formula": "NaCoO2", "space_group": "P6_3/mmc", "property": "relaxed structure and formation energy", "method": {"name": "r²SCAN+U (U = 2.3 eV on Co)", "program": "dft", "known_error": "On oxides and halides with a U in our tests, it missed measured formation enthalpies by 0.03 eV per atom and volumes by 1% on average. Its competing phases and elements may have used one too. Put on one zero, their energies agreed within 0.13 meV per atom in nine of ten, but about one magnetic run in fifty ended in another state."}, "notes": ["A learned potential took the relaxation's first steps, and DFT finished it. No distortion of lower symmetry was looked for, except any that an order of spins or orbitals brings, so the crystal may be unstable against one.", "The hull is built from a list of measured and predicted phases of these elements, in the same method. Most of those were relaxed by a learned potential and then loosely by DFT, which in a few left the potential's cell as it was.", "The energies of the metals with a U, and of O₂, F₂ and Cl₂, each have a shift that is fitted to measured formation enthalpies.", "The formation energy is relative to bcc Na, Co's fitted energy and O₂'s fitted energy.", "A real form can lie above another if it is made at high pressure or temperature. DFT can also misrank two forms, as r²SCAN puts rutile above anatase, and hcp Co above bcc.", "In a compound of low-spin Fe, Co or Ni without moments, the gap in r²SCAN+U can be too wide as well as too narrow."], "structure": {"cell": {"a": 2.874, "c": 10.458}, "sites": [["Na", "2c", "1/3", "2/3", 0.25], ["Co", "2a", 0, 0, 0], ["O", "4f", "1/3", "2/3", 0.5951]], "relaxed_in": "r²SCAN+U (U = 2.3 eV on Co)", "before_relaxation": {"source": "a calculated one from the Materials Project", "space_group": "P6_3/mmc", "cell": {"a": 2.877, "c": 10.39}, "sites": [["Na", "2c", "1/3", "2/3", 0.25], ["Co", "2a", 0, 0, 0], ["O", "4f", "1/3", "2/3", 0.5952]]}}, "values": {"formation_energy_eV_per_atom": -1.519, "energy_above_hull_meV_per_atom": 13, "band_gap_eV": 2.71, "gap_is_direct": false, "least_direct_gap_eV": 2.82, "density_g_per_cm3": 5.06, "volume_Å3_per_atom": 9.35, "magnetic_order": "none", "dimensions_of_bonding": 3, "is_polar": false, "nearest_neighbours_Å": {"Co–O": 1.93, "Na–O": 2.32}, "neighbours": {"Na": "6 O at 2.32 Å [NaO₆ trigonal prism]", "Co": "6 O at 1.93 Å [CoO₆ octahedron, angles 84 to 96°]", "O": "3 Co at 1.93 Å and 3 Na at 2.32 Å"}, "shortest_distances_of_other_pairs_Å": {"Na–Na": 2.87, "Co–Co": 2.87, "Na–Co": 3.1}, "lowest_mixture_of_other_formulas": [{"formula": "Na6Co7O14", "space_group": "R-3", "share_of_atoms": 0.794, "formation_energy_eV_per_atom": -1.472, "structure_is_by_analogy": true}, {"formula": "Na3CoO3", "space_group": "P-1", "share_of_atoms": 0.103, "formation_energy_eV_per_atom": -1.502, "structure_is_from": "the Materials Project"}, {"formula": "Na2Co2O3", "space_group": "C2/c", "share_of_atoms": 0.103, "formation_energy_eV_per_atom": -1.37, "structure_is_from": "the Materials Project"}], "energy_above_that_mixture_meV_per_atom": -54}, "notes_on_the_results": {"notes": ["Through its 6 O, Na shares edges with 6 Na and 6 Co, and corners with 6 Co. Through its 6 O, Co shares edges with 6 Na and 6 Co, and corners with 6 Na.", "The crystal lies 13 meV per atom above another structure of this formula, one from the Materials Project in space group R-3m. That structure has a formation energy of −1.532 eV per atom and 9.3 Å³ per atom, and is listed with 4 atoms in its primitive cell. On its own mesh of k-points, that structure's gap is 2.8 eV in r²SCAN+U. The Materials Project or the COD lists a sample in that space group.", "The relaxed crystal is itself among the listed phases, one from the Materials Project, and the Materials Project or the COD lists a sample in its space group.", "No lower state came from starting with parallel or opposed spins.", "Occupations of the d shells' natural orbitals, out of 1 for each spin, with U = 2.3 eV on Co: Co, 0.99 × 3, 0.33 × 2 in both spins.", "A run that starts from free atoms' orbitals, with high parallel spins, ends instead in another insulating state with moments of 3.0 μB. That lies 243 meV per atom above the lowest state that a search of the orbitals finds, with both on a starting guess that a learned potential had relaxed and DFT hadn't.", "The band gap is indirect, from a point near k = (0.15, 0, 0) to a point near k = (0.26, 0, 0). At their nearest, the two edges' k-points lie 0.27 Å⁻¹ apart. The least direct gap lies at a point near k = (0.23, 0, 0). Here k is in the reciprocal axes of the conventional cell."]}, "run_times": {"relaxation_and_ground_state": ["r²SCAN+U single point, 11 runs: from 5 s (8 atoms, 98 k-points, light settings) to 22 s (16 atoms, 150 k-points, spin-polarised, light settings) on 4 vCPUs (AMD EPYC), summing to 2.1 min.", "r²SCAN+U search for the lowest filling of the orbitals, 2 runs (8 atoms, 50 k-points, spin-polarised, light settings): 2.3 to 2.8 min each on 4 vCPUs (AMD EPYC).", "r²SCAN+U relaxation (8 atoms, 192 k-points, 6 steps): 9 s on 4 vCPUs (AMD EPYC).", "r²SCAN+U single point with band energies, 2 runs (8 atoms, 676 k-points): 9 s (bands at 80 k-points) and 9 s (bands at 30 k-points) on 4 vCPUs (AMD EPYC).", "Together these used 31 vCPU-minutes."]}}